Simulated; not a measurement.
{"material": "Fd-3m LaRu₂(100) on Pm-3m ScAl₃(100)", "family": "joints between two conductors", "design": {"substrate": "ScAl3", "film": "LaRu2", "fit": 1}, "method": "One abrupt interface between two stoichiometric slabs in vacuum, at 0 K, with the film strained to the substrate. Indices are on the axes of each space group's standard setting. Each crystal was relaxed beforehand in r²SCAN+rVV10 in VASP. The learned potential PET-MAD ranked its faces and endings, and with D3 chose the arrangement, and but for magnetic metals and some other magnets set the film's thinning and inner displacements and each slab's far face, which DFT holds as they are. r²SCAN+rVV10 in our DFT code (PAW, 480 eV, dipole correction) relaxed up to 6 Å on each side of the interface, and the same atoms of each slab alone, for up to three pairs of endings. The values are those of the pair with the highest work of separation less the cost of its two cuts, which is the potential's less what the bare slabs gain in DFT.", "check_against_measurements": {"summary": "The works were compared with published values for 30 pairs. The 6 pairs of solid elements, whose values rest on estimated surface energies, were 0.27 J/m² off (root mean square), but the 24 of a metal on a carbide, nitride or boride, mostly measured as liquid drops and then raised by 28% (the median by which the solid metals' calculated surface energies exceed their liquids' measured surface tensions), were 1.3 J/m² too high on average, and their differences hardly beat predicting none (1.15 against 1.26 J/m²). The work functions of 41 faces, nearly all of elements, were 0.31 eV off, and 0.11 eV too low on average. Works between other compounds, and the distance, are unchecked. About a fifth of the library was added after this comparison: most of its magnets, ordered alloys and semimetals, every crystal of over 24 atoms, and those with Pr, Nd or a noble gas.", "properties": {"work of separation": {"bar": "missed, with an error in a change of 1.18 J/m², against a bar of 0.45 and 1.44 for predicting no change", "least_change_taken_as_resolved": "1.45 J/m²"}, "contact potential": {"bar": "missed, with an error in a change of 0.41 eV, against a bar of 0.30 and 0.82 for predicting no change", "least_change_taken_as_resolved": "0.45 eV"}}}, "warnings": ["Nothing tests how far the two crystals would react in time, or whether this interface could be grown. Other faces, endings or oxygen contents can give very different values."], "caution": "Some of these results are doubtful; see the notes after them.", "substrate": {"formula": "ScAl3", "space_group": "Pm-3m", "lattice_lengths_A": [4.079, 4.079, 4.079], "face": "(100)", "cells_in_the_ending": 1, "outer_planes_before_relaxing": "Al₂, ScAl at 2.0 Å", "on_the_relaxed_bare_face": "each element's outermost atom lies at a depth of 0.0 Å for Al and 2.1 Å for Sc", "bare_work_function_eV": 4.43}, "film": {"formula": "LaRu2", "space_group": "Fd-3m", "lattice_lengths_A": [7.657, 7.657, 7.657], "face": "(100)", "cells_in_the_ending": 1, "outer_planes_before_relaxing": "Ru₂, La at 1.0 Å, Ru₂ at 1.9 Å, La at 2.9 Å", "on_the_relaxed_bare_face": "each element's outermost atom lies at a depth of 0.0 Å for La and 0.1 Å for Ru", "note": "The lattice lengths are the unstrained crystal's, and the bare levels the strained film's.", "bare_work_function_eV": 3.73}, "fit": "5 cells of LaRu₂(100) on 9 of ScAl₃(100), with [031] along [010], in 149.8 Å² and 213 atoms; the film is strained by +1.1% and +1.1% in the plane and −1.9% along its normal", "values": {"work_of_separation_J_per_m2": 3.72, "shortest_distance_across_A": 2.41, "contact_potential_eV": -0.7}, "standard_errors": {}, "definitions": {"work_of_separation_J_per_m2": "The energy to part the interface into two relaxed slabs, with the film still strained.", "shortest_distance_across_A": "The shortest distance between an atom of the substrate and one of the film.", "contact_potential_eV": "The film's work function less the substrate's, on the bare faces that join."}, "search": ["the learned potential PET-MAD, with D3's dispersion, relaxed 48 placings of 6 pairs of endings, and has a work of separation of 3.76 J/m² for this one", "ScAl₃ ends, before relaxing and in one cell of its face, in Al₂, ScAl at 2.0 Å", "LaRu₂ ends, before relaxing and in one cell of its face, in Ru₂, La at 1.0 Å, Ru₂ at 1.9 Å, La at 2.9 Å"], "other_endings": ["in the same DFT with ScAl₃ ending in ScAl, Al₂ at 2.0 Å, which ranks 0.69 J/m² behind: contact potential −0.05 eV and work of separation 3.03 J/m², with a bare work function of 3.78 eV for ScAl₃ and Ru–Al nearest across (its joined cell's furthest atom, of Al, moved 1.65 Å; less sure, for a rearranged joined cell, a rearranged bare slab and the start of a reaction or of mixing)", "in the same DFT with LaRu₂ ending in Ru, La at 1.0 Å, Ru₂ at 1.9 Å, La at 2.9 Å (the cut goes through a plane of Ru₂, and leaves it partly filled, with Ru), which ranks 0.83 J/m² behind: contact potential −1.15 eV and work of separation 3.12 J/m², with a bare work function of 3.29 eV for LaRu₂ and Ru–Al nearest across (its joined cell's furthest atom, of Ru, moved 3.00 Å; less sure, for a rearranged joined cell and a rearranged bare slab)"], "bonding": "shortest distance across 2.41 Å (Ru–Al, the film's atom first); contacts within 1.17 times their covalent radii and 0.7 Å of both atoms' shortest: Ru–Al 31.4 per nm² at 2.41–3.00 Å, La–Al 2.0 per nm² at 2.96–3.07 Å", "structure": {"cell_A": [[12.238, 0.0, 0.0], [0.0, 12.238, 0.0], [0.0, 0.0, 38.4]], "symbols": "Sc Al Al Al Sc Al Al Al Sc Al Al Al Sc Al Al Al Sc Al Al Al Sc Al Al Al Sc Al Al Al Sc Al Al Al Sc Al Al Al Sc Al Al Al Sc Al Al Al Sc Al Al Al Sc Al Al Al Sc Al Al Al Sc Al Al Al Sc Al Al Al Sc Al Al Al Sc Al Al Al Sc Al Al Al Sc Al Al Al Sc Al Al Al Sc Al Al Al Sc Al Al Al Sc Al Al Al Sc Al Al Al Sc Al Al Al Sc Al Al Al La Ru Ru La Ru Ru La Ru Ru La Ru Ru La Ru Ru La Ru Ru La Ru Ru La Ru Ru La Ru Ru La Ru Ru La Ru Ru La Ru Ru La Ru Ru La Ru Ru La Ru Ru La Ru Ru La Ru Ru La Ru Ru La Ru Ru La Ru Ru La Ru Ru La Ru Ru La Ru Ru La Ru Ru La Ru Ru La Ru Ru La Ru Ru La Ru Ru La Ru Ru La Ru Ru La Ru Ru La Ru Ru La Ru Ru La Ru Ru La Ru Ru", "substrate_atoms": 108, "positions_from_the_learned_potential_A": [[12.24, 0.0, 6.99], [2.04, 2.04, 6.97], [0.0, 2.04, 9.0], [2.04, 0.01, 9.0], [12.24, 0.0, 11.07], [2.04, 2.04, 11.07], [0.01, 2.03, 13.15], [2.03, 0.02, 13.17], [12.22, 0.05, 15.31], [2.03, 2.04, 15.3], [11.56, 2.08, 17.61], [2.07, 11.89, 17.52], [12.24, 4.08, 6.99], [2.04, 6.12, 6.97], [0.0, 6.12, 9.0], [2.04, 4.09, 9.0], [12.24, 4.08, 11.07], [2.04, 6.12, 11.07], [12.24, 6.1, 13.1], [2.02, 4.07, 13.12], [12.19, 4.06, 15.18], [2.03, 6.11, 15.12], [0.08, 6.27, 17.2], [1.93, 4.12, 17.31], [12.24, 8.16, 6.99], [2.04, 10.2, 6.97], [0.0, 10.2, 9.0], [2.04, 8.17, 9.0], [12.24, 8.16, 11.07], [2.04, 10.2, 11.07], [0.02, 10.25, 13.15], [2.05, 8.15, 13.09], [0.02, 8.19, 15.08], [2.05, 10.24, 15.2], [12.22, 8.75, 18.77], [2.08, 8.24, 17.09], [4.08, 0.0, 6.99], [6.12, 2.04, 6.97], [4.08, 2.04, 9.0], [6.12, 0.01, 9.0], [4.08, 0.0, 11.07], [6.12, 2.04, 11.07], [4.07, 2.03, 13.12], [6.11, 12.24, 13.1], [4.13, 12.23, 15.17], [6.15, 2.04, 15.2], [4.13, 2.09, 17.16], [6.2, 0.01, 17.32], [4.08, 4.08, 6.99], [6.12, 6.12, 6.97], [4.08, 6.12, 9.0], [6.12, 4.09, 9.0], [4.08, 4.08, 11.07], [6.12, 6.12, 11.07], [4.09, 6.1, 13.09], [6.13, 4.06, 13.11], [4.08, 4.07, 15.09], [6.13, 6.06, 15.09], [3.97, 5.98, 17.15], [6.18, 4.21, 17.43], [4.08, 8.16, 6.99], [6.12, 10.2, 6.97], [4.08, 10.2, 9.0], [6.12, 8.17, 9.0], [4.08, 8.16, 11.07], [6.12, 10.2, 11.07], [4.05, 10.21, 13.12], [6.11, 8.17, 13.08], [4.11, 8.14, 15.09], [6.14, 10.18, 15.16], [4.23, 10.25, 17.22], [6.22, 7.84, 17.11], [8.16, 0.0, 6.99], [10.2, 2.04, 6.97], [8.16, 2.04, 9.0], [10.2, 0.01, 9.0], [8.16, 0.0, 11.07], [10.2, 2.04, 11.07], [8.15, 2.04, 13.1], [10.22, 0.02, 13.13], [8.12, 12.22, 15.07], [10.16, 2.02, 15.14], [8.2, 1.99, 17.25], [10.05, 12.07, 17.11], [8.16, 4.08, 6.99], [10.2, 6.12, 6.97], [8.16, 6.12, 9.0], [10.2, 4.09, 9.0], [8.16, 4.08, 11.07], [10.2, 6.12, 11.07], [8.15, 6.1, 13.1], [10.2, 4.06, 13.11], [8.18, 4.07, 15.17], [10.21, 6.15, 15.02], [8.16, 7.02, 18.82], [10.14, 4.67, 17.23], [8.16, 8.16, 6.99], [10.2, 10.2, 6.97], [8.16, 10.2, 9.0], [10.2, 8.17, 9.0], [8.16, 8.16, 11.07], [10.2, 10.2, 11.07], [8.17, 10.21, 13.08], [10.21, 8.18, 13.08], [8.14, 8.15, 15.05], [10.2, 10.2, 15.13], [8.2, 10.08, 17.24], [10.16, 8.03, 17.11], [1.94, 9.81, 31.43], [7.08, 7.87, 30.19], [5.92, 10.18, 30.17], [4.15, 7.84, 29.5], [1.72, 9.68, 28.44], [3.96, 10.82, 28.59], [6.59, 9.06, 27.51], [3.54, 8.99, 26.57], [4.73, 6.68, 26.56], [5.34, 11.5, 25.72], [5.43, 8.46, 24.68], [2.85, 7.22, 24.72], [2.81, 10.26, 23.88], [7.13, 8.05, 22.76], [6.04, 10.43, 22.82], [4.14, 7.89, 21.94], [4.31, 4.82, 21.06], [3.89, 10.72, 21.23], [6.4, 9.6, 19.88], [4.17, 8.1, 18.39], [5.63, 6.13, 19.11], [4.38, 4.92, 31.43], [9.53, 2.97, 30.19], [8.36, 5.29, 30.17], [6.59, 2.95, 29.5], [4.17, 4.78, 28.44], [6.41, 5.92, 28.59], [9.04, 4.16, 27.51], [5.99, 4.1, 26.57], [7.18, 1.78, 26.56], [7.79, 6.61, 25.72], [7.88, 3.57, 24.68], [5.3, 2.32, 24.72], [5.37, 5.35, 23.87], [9.6, 2.98, 22.63], [8.47, 5.21, 22.73], [6.32, 2.85, 21.76], [6.71, 0.02, 21.03], [6.74, 6.16, 21.22], [8.73, 3.98, 19.78], [3.96, 3.98, 18.7], [6.29, 2.03, 18.86], [9.28, 7.36, 31.43], [2.18, 5.42, 30.19], [1.02, 7.74, 30.17], [11.49, 5.39, 29.5], [9.06, 7.23, 28.44], [11.3, 8.37, 28.59], [1.7, 6.61, 27.51], [10.88, 6.55, 26.57], [12.07, 4.23, 26.56], [0.45, 9.05, 25.72], [0.53, 6.02, 24.68], [10.2, 4.77, 24.72], [10.24, 7.79, 23.82], [2.4, 5.35, 22.73], [1.04, 7.57, 22.74], [11.52, 5.13, 21.69], [11.66, 2.36, 20.46], [11.44, 8.2, 21.11], [1.94, 6.36, 19.88], [10.67, 6.6, 19.11], [12.09, 4.2, 18.71], [11.73, 2.47, 31.43], [4.63, 0.52, 30.19], [3.47, 2.84, 30.17], [1.7, 0.5, 29.5], [11.51, 2.33, 28.44], [1.51, 3.47, 28.59], [4.14, 1.71, 27.51], [1.09, 1.65, 26.57], [2.28, 11.57, 26.56], [2.9, 4.16, 25.72], [2.98, 1.12, 24.68], [0.4, 12.11, 24.72], [0.44, 2.94, 23.7], [4.69, 0.42, 22.91], [3.42, 2.85, 22.71], [1.63, 0.57, 21.81], [1.39, 9.58, 21.22], [2.09, 3.38, 20.61], [4.14, 0.74, 19.79], [1.68, 1.96, 18.51], [2.47, 9.87, 19.09], [6.83, 0.02, 31.43], [11.97, 10.31, 30.19], [10.81, 0.39, 30.17], [9.04, 10.29, 29.5], [6.62, 12.12, 28.44], [8.86, 1.03, 28.59], [11.49, 11.51, 27.51], [8.44, 11.44, 26.57], [9.63, 9.13, 26.56], [10.24, 1.71, 25.72], [10.32, 10.91, 24.68], [7.75, 9.66, 24.72], [7.9, 0.54, 23.75], [11.97, 10.44, 22.77], [10.92, 0.5, 22.59], [9.1, 10.39, 21.7], [9.07, 7.3, 21.14], [9.26, 1.19, 20.83], [11.71, 11.7, 19.62], [8.25, 12.15, 18.77], [9.66, 9.28, 19.15]], "relaxed_positions_A": [[12.24, 0.0, 6.99], [2.04, 2.04, 6.97], [0.0, 2.04, 9.0], [2.04, 0.01, 9.0], [12.24, 0.0, 11.07], [2.04, 2.04, 11.07], [-0.01, 2.04, 13.15], [2.04, 0.01, 13.15], [12.26, 0.07, 15.3], [2.03, 2.05, 15.04], [11.83, 2.0, 17.59], [1.85, 11.69, 17.54], [12.24, 4.08, 6.99], [2.04, 6.12, 6.97], [0.0, 6.12, 9.0], [2.04, 4.09, 9.0], [12.24, 4.08, 11.07], [2.04, 6.12, 11.07], [12.24, 6.11, 13.14], [2.03, 4.1, 13.15], [12.23, 4.05, 15.31], [2.01, 6.12, 15.24], [0.04, 6.26, 17.31], [1.93, 4.33, 17.54], [12.24, 8.16, 6.99], [2.04, 10.2, 6.97], [0.0, 10.2, 9.0], [2.04, 8.17, 9.0], [12.24, 8.16, 11.07], [2.04, 10.2, 11.07], [0.01, 10.23, 13.15], [2.05, 8.15, 13.12], [0.02, 8.19, 15.15], [2.06, 10.22, 15.17], [12.12, 8.84, 18.76], [2.05, 8.36, 17.19], [4.08, 0.0, 6.99], [6.12, 2.04, 6.97], [4.08, 2.04, 9.0], [6.12, 0.01, 9.0], [4.08, 0.0, 11.07], [6.12, 2.04, 11.07], [4.08, 2.04, 13.13], [6.1, 12.24, 13.14], [4.07, 12.3, 15.31], [6.18, 2.04, 15.13], [4.61, 2.13, 17.22], [6.21, -0.02, 17.44], [4.08, 4.08, 6.99], [6.12, 6.12, 6.97], [4.08, 6.12, 9.0], [6.12, 4.09, 9.0], [4.08, 4.08, 11.07], [6.12, 6.12, 11.07], [4.08, 6.1, 13.13], [6.12, 4.07, 13.13], [4.05, 4.05, 15.24], [6.14, 6.05, 15.14], [3.99, 6.05, 17.21], [6.33, 4.27, 17.53], [4.08, 8.16, 6.99], [6.12, 10.2, 6.97], [4.08, 10.2, 9.0], [6.12, 8.17, 9.0], [4.08, 8.16, 11.07], [6.12, 10.2, 11.07], [4.07, 10.22, 13.14], [6.1, 8.17, 13.1], [4.09, 8.14, 15.17], [6.13, 10.19, 15.2], [4.21, 10.27, 17.26], [6.22, 7.86, 17.12], [8.16, 0.0, 6.99], [10.2, 2.04, 6.97], [8.16, 2.04, 9.0], [10.2, 0.01, 9.0], [8.16, 0.0, 11.07], [10.2, 2.04, 11.07], [8.18, 2.04, 13.11], [10.21, 0.01, 13.14], [8.15, 12.22, 15.13], [10.17, 2.03, 15.22], [8.18, 1.99, 17.31], [10.13, 12.07, 17.13], [8.16, 4.08, 6.99], [10.2, 6.12, 6.97], [8.16, 6.12, 9.0], [10.2, 4.09, 9.0], [8.16, 4.08, 11.07], [10.2, 6.12, 11.07], [8.16, 6.1, 13.12], [10.21, 4.06, 13.14], [8.2, 4.07, 15.2], [10.22, 6.14, 15.08], [8.11, 6.96, 18.86], [10.12, 4.66, 17.32], [8.16, 8.16, 6.99], [10.2, 10.2, 6.97], [8.16, 10.2, 9.0], [10.2, 8.17, 9.0], [8.16, 8.16, 11.07], [10.2, 10.2, 11.07], [8.16, 10.21, 13.1], [10.21, 8.17, 13.1], [8.14, 8.16, 15.07], [10.2, 10.2, 15.15], [8.22, 10.07, 17.21], [10.09, 7.96, 17.17], [1.78, 9.96, 31.46], [6.92, 8.02, 30.22], [5.76, 10.34, 30.2], [3.99, 7.99, 29.53], [1.56, 9.83, 28.47], [3.8, 10.97, 28.61], [6.44, 9.21, 27.54], [3.38, 9.15, 26.6], [4.57, 6.83, 26.59], [5.19, 11.65, 25.75], [5.27, 8.62, 24.71], [2.7, 7.37, 24.74], [2.72, 10.45, 23.91], [7.01, 8.06, 22.85], [5.85, 10.58, 22.93], [4.04, 8.01, 22.0], [4.15, 4.88, 21.03], [3.84, 10.85, 21.18], [6.37, 9.62, 19.97], [4.2, 8.15, 18.49], [5.65, 6.14, 19.17], [4.23, 5.07, 31.46], [9.37, 3.12, 30.22], [8.21, 5.44, 30.2], [6.44, 3.1, 29.53], [4.01, 4.93, 28.47], [6.25, 6.07, 28.61], [8.88, 4.32, 27.54], [5.83, 4.25, 26.6], [7.02, 1.94, 26.59], [7.63, 6.76, 25.75], [7.72, 3.72, 24.71], [5.14, 2.47, 24.74], [5.11, 5.47, 23.92], [9.54, 3.01, 22.77], [8.24, 5.38, 22.86], [6.19, 2.95, 21.89], [6.4, 0.13, 20.95], [6.62, 6.2, 21.31], [8.74, 4.01, 19.98], [4.07, 4.02, 18.74], [6.47, 2.0, 19.08], [9.12, 7.52, 31.46], [2.02, 5.57, 30.22], [0.86, 7.89, 30.2], [11.33, 5.55, 29.53], [8.91, 7.38, 28.47], [11.15, 8.52, 28.61], [1.54, 6.76, 27.54], [10.73, 6.7, 26.6], [11.92, 4.38, 26.59], [0.29, 9.21, 25.75], [0.38, 6.17, 24.71], [10.04, 4.92, 24.74], [10.11, 7.95, 23.88], [2.19, 5.36, 22.82], [1.02, 7.88, 22.88], [11.41, 5.34, 21.86], [11.27, 2.54, 20.69], [11.26, 8.35, 21.05], [1.86, 6.5, 20.03], [10.6, 6.56, 19.19], [12.06, 4.09, 18.87], [11.57, 2.62, 31.46], [4.47, 0.68, 30.22], [3.31, 2.99, 30.2], [1.54, 0.65, 29.53], [11.35, 2.48, 28.47], [1.36, 3.63, 28.61], [3.99, 1.87, 27.54], [0.94, 1.8, 26.6], [2.13, 11.73, 26.59], [2.74, 4.31, 25.75], [2.82, 1.27, 24.71], [0.25, 12.26, 24.74], [0.31, 3.08, 23.82], [4.52, 0.53, 22.91], [3.24, 2.98, 22.69], [1.39, 0.72, 21.93], [1.18, 9.64, 21.18], [1.97, 3.57, 20.44], [3.8, 0.93, 19.8], [2.09, 1.93, 17.44], [2.51, 9.95, 19.24], [6.67, 0.17, 31.46], [11.82, 10.47, 30.22], [10.65, 0.55, 30.2], [8.88, 10.44, 29.53], [6.46, 12.28, 28.47], [8.7, 1.18, 28.61], [11.33, 11.66, 27.54], [8.28, 11.59, 26.6], [9.47, 9.28, 26.59], [10.08, 1.86, 25.75], [10.17, 11.06, 24.71], [7.59, 9.82, 24.74], [7.69, 0.7, 23.83], [11.92, 10.49, 22.87], [10.69, 0.73, 22.78], [8.9, 10.56, 21.91], [8.94, 7.49, 21.15], [8.86, 1.15, 20.8], [11.37, 11.81, 19.9], [8.29, 12.06, 18.75], [9.56, 9.22, 19.22]], "largest_force_eV_per_A": 0.064}, "notes_on_the_results": {"warnings": ["The joined cell has rearranged, moving an atom of Al in ScAl₃ by 2.1 Å and an atom of Ru in LaRu₂ by 2.0 Å, and another search could end elsewhere.", "The crystals have begun to react or mix, and the values include that. These atoms have lost at least half of their shortest bonds to their own crystal, and are bonded to the other: 2 Ru of LaRu₂ (from Ru to Al).", "Alone, the slab of LaRu₂ has rearranged, moving an atom of Ru by 3.6 Å. Its bare levels are that slab's, and the work is measured against it."]}, "run_times": ["structure search with the learned potential PET-MAD and D3 (213 atoms): 829 s on 16 vCPUs (AMD EPYC).", "r²SCAN+rVV10 relaxation of a slab in our DFT code, 8 runs (105 to 213 atoms): 83 to 2,923 s each on 16 vCPUs (AMD EPYC, Intel Xeon).", "r²SCAN+rVV10 single point of a slab in our DFT code, 3 runs (213 atoms): 386 to 1,017 s each on 60 vCPUs (AMD EPYC, Intel Xeon).", "r²SCAN+rVV10 single point of a slab in our DFT code, 4 runs (105 to 108 atoms): 84 to 410 s each on 16 vCPUs (AMD EPYC, Intel Xeon)."]}